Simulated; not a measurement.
{"formula": "ThSiS", "space_group": "I4/mmm", "property": "orbital make-up of the electronic states", "method": {"name": "r²SCAN, with Löwdin's projections of the states", "program": "our DFT code", "known_error": "In our tests on 61 crystals, our DFT code and VASP agreed within 0.05 eV on a centre and 1 point on a share nine times in ten, but another choice of orbitals often changes a share by 10 to 60% of itself, and typically moves a centre by 0.1 eV, or by 0.3 for an early metal's d and 0.7 for a metal's p."}, "notes": ["Our DFT code projects the states on free atoms' orbitals, made orthogonal by Löwdin's method, and our own script averages over energy, so counts and shares are approximate.", "A shell's centre is the mean energy of the middle 80% of its filled states, over all its element's atoms, and its marks are the means around their 10% and 90% points. Its count includes its share of the bonds, so a formally empty shell has one too.", "Energies are from the Fermi level, and states are counted down to −12 eV, or −17 for Th 6d, Si 3p and S 3p. A shell may have gaps between its marks, so its centre is a mean and needn't be a level. Weight in a distant band can pull a mark far out, and the centre too.", "Densities of states are of both spins, and are converged to about 5%, except beside narrow peaks and in dips. Those at the Fermi level are averaged over about 0.1 eV, so beside a steep edge they take in its tail.", "The rest of the states lies in shells that aren't named, such as most elements' outer s, or in no orbital, as between the atoms. Most metals' empty p shells aren't projected on, so their neighbours' counts and shares take in part of that weight.", "The d shell of Th is wide enough to take in part of the neighbours' states, so its weight in the filled states and at the Fermi level can be too high.", "The f shell of Th is empty in the free atom, so its count is mixed in from other states, and its weight in the filled states and at the Fermi level depends much on the projection.", "These states are calculated without spin–orbit coupling, which would split Th 5f and Th 6d.", "The remaining notes are on the crystal's structure and ground state.", "A real form can lie above another if it is made at high pressure or temperature. DFT can also misrank two forms, as r²SCAN puts rutile above anatase, and hcp Co above bcc."], "caution": "The crystal's structure or ground state is in some doubt; see the notes after the results.", "values": {"filled_shells": {"Th 6d": {"electrons_per_atom": 2.6, "centre_eV": null, "lower_mark_eV": null, "upper_mark_eV": -1.1}, "Th 5f": {"electrons_per_atom": 0.6, "centre_eV": -2.45, "lower_mark_eV": -4.9, "upper_mark_eV": -0.4}, "Si 3p": {"electrons_per_atom": 2.7, "centre_eV": -2.47, "lower_mark_eV": -6.8, "upper_mark_eV": -0.9}, "S 3p": {"electrons_per_atom": 4.5, "centre_eV": -4.11, "lower_mark_eV": -5.4, "upper_mark_eV": -2.6}}, "states_at_the_fermi_level_per_eV_per_atom": 0.16, "mean_states_per_eV_per_atom_in_ranges_from_the_fermi_level": {"−1.5 to 0 eV": 0.46, "−0.3 to 0 eV": 0.26, "0 to 0.3 eV": 0.075, "0 to 1.5 eV": 0.4}, "shares_at_the_fermi_level_percent": {"Si 3p": 35, "Th 6d": 26, "Th 5f": 24, "S 3p": 4, "the rest": 11}, "states_at_the_fermi_level_per_eV_per_atom_of_its_element": {"Th 6d": 0.12, "Th 5f": 0.11, "Si 3p": 0.16, "S 3p": 0.02}}, "structure": {"cell": {"a": 3.91, "c": 17.223}, "sites": [["Th", "4e", 0, 0, 0.137], ["Si", "4c", 0, 0.5, 0], ["S", "4e", 0, 0, 0.3117]], "relaxed_in": "r²SCAN", "starting_structure": "a calculated one from the Materials Project"}, "ground_state": {"method": "r²SCAN", "program": "our DFT code", "energy_above_hull_meV_per_atom": 8, "magnetic_order": "none"}, "notes_on_the_results": {"notes": ["Part of Th 6d lies far down, among the s bands, which pull its lower mark down to −10.1 eV, and can pull its centre too, which comes out at −3.86 eV, so neither is given as a value.", "Within 1.5 eV of the Fermi level the density of states, per eV and atom and averaged over about 0.1 eV, is highest (1.13) at −1.20 eV. It stays above half of that from −1.68 to −1.02 eV. Within 1.5 eV of the Fermi level it is lowest (0.064) at +0.15 eV.", "The remaining notes are on the crystal's structure and ground state.", "The crystal lies 8 meV per atom above another structure of this formula, one from our own calculations in space group Imm2."]}, "run_times": {"this_property": ["Our DFT code, r²SCAN single point with density of states (6 atoms, 9×9×9 k-mesh, 17×17×17 k-mesh for the density of states): 13 s on 16 vCPUs (AMD EPYC)."]}}